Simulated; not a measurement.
{"formula": "V2MoB6", "space_group": "P6/mmm", "property": "electric field gradients and quadrupole couplings", "method": {"name": "r²SCAN", "program": "dft", "known_error": "In our tests on 74 crystals, 83 quadrupole couplings of various elements lay typically 10% from the measured ones, and within 25% four times in five, though small ones can be far off."}, "notes": ["The gradients are for atoms at rest. Vzz is the tensor's principal value of largest size. A coupling is the size of eQVzz/h, for the isotope's tabulated quadrupole moment Q (Stone, IAEA, INDC(NDS)-0833, 2021)."], "caution": "Some of these results are doubtful; see the notes after them.", "structure": {"cell": {"a": 5.231, "c": 3.075}, "sites": [["V", "2c", "1/3", "2/3", 0], ["Mo", "1a", 0, 0, 0], ["B", "6k", 0.3374, 0, 0.5]], "relaxed_in": "r²SCAN", "starting_structure": "a calculated one from the Alexandria database"}, "values": {"sites": {"V": {"Vzz_1e21_V_per_m2": 1.43, "asymmetry": 0.0, "isotope": "51V", "quadrupole_coupling_size_MHz": 1.79, "highest_NQR_line_MHz": 0.384}, "Mo": {"Vzz_1e21_V_per_m2": 4.63, "asymmetry": 0.0, "isotope": "95Mo", "quadrupole_coupling_size_MHz": 2.46, "highest_NQR_line_MHz": 0.739}, "B": {"Vzz_1e21_V_per_m2": 0.27, "asymmetry": 0.62, "Vzz_axis": "along c", "isotope": "11B", "quadrupole_coupling_size_MHz": 0.27, "highest_NQR_line_MHz": 0.143}}}, "ground_state": {"method": "r²SCAN", "program": "dft", "energy_above_hull_meV_per_atom": 64, "magnetic_order": "none"}, "notes_on_the_results": {"notes": ["By Löwdin's projections, B's p orbital along the axis of Vzz holds 0.90 electrons, and the two across it 0.87 each on average. These counts move charge from anions to cations, so they compare only between sites with like neighbours, and to about 0.03 electron. In our tests an imbalance of under 0.2 electron followed the gradient poorly.", "At V and Mo, a coarser mesh of k-points may change the gradient by up to a quarter, or by 0.04 × 10²¹ V/m² where it is small."]}, "run_times": {"this_property": ["r²SCAN single point with electric field gradients (9 atoms, 6,912 k-points): 7 s on 16 vCPUs (AMD EPYC).", "r²SCAN single point with electric field gradients (9 atoms, 3,024 k-points): 14 s on 4 vCPUs (AMD EPYC).", "r²SCAN single point (9 atoms, 1,600 k-points): 11 s on 4 vCPUs (AMD EPYC).", "Together these used 3.5 vCPU-minutes."]}}